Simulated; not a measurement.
{"formula": "NiPd2Pt2", "space_group": "I4/mmm", "property": "vacancy", "of": {"defect": "Pd vacancy", "charge": 0}, "method": {"name": "r²SCAN supercell, relaxed in a fixed cell", "program": "dft", "known_error": "In 25 pure metals the vacancy's energy was 0.3 eV from the measured one on average and up to 1.1 eV off; no alloy or metallic compound was checked, and of magnetic compounds only two oxides, whose O vacancies were 0.3 and 0.9 eV too high."}, "notes": ["It is in a ferromagnetic supercell of 60 atoms that repeats every 9.9 Å.", "In the compound the chemical potential of Pd is at most its element's, and wherever it is lower, the vacancy costs less by as much.", "The values leave out spin–orbit coupling.", "The remaining notes are on the crystal's structure and ground state.", "r²SCAN can give a metal moments that are too large, or that the real one lacks, and can choose the wrong order."], "structure": {"cell": {"a": 2.737, "c": 19.079}, "sites": [["Ni", "2a", 0, 0, 0], ["Pd", "4e", 0, 0, 0.1972], ["Pt", "4e", 0, 0, 0.4093]], "relaxed_in": "r²SCAN", "starting_structure": "a guess, made by putting other elements into another crystal's structure, and relaxing or resizing it with learned potentials"}, "values": {"formation_energy_with_its_atom_put_in_its_element_eV": 1.29, "the_same_with_no_atom_moved_eV": 1.4, "element_as": "fcc Pd (space group Fm-3m, ferromagnetic in r²SCAN, unlike the real metal; the moments lower that metal by about 10 meV per Pd atom)", "change_of_net_moment_muB": -0.2}, "ground_state": {"method": "r²SCAN", "program": "dft", "energy_above_hull_meV_per_atom": 0, "magnetic_order": "ferromagnetic"}, "notes_on_the_results": {"notes": ["Relaxing moves the nearest atoms: 8 Pd by 0.05 Å inwards on average; 4 Pt by 0.03 Å inwards.", "A learned potential (PET-OMat) gave DFT its first guess, and found no other low minimum by pushing the atoms around this vacancy."]}, "run_times": {"this_property": ["The learned potential PET-OMat, relaxations of a supercell with a vacancy (59 atoms, 1 defect position): 30 s on 16 vCPUs (AMD EPYC).", "r²SCAN relaxation in a fixed cell, 2 runs (3×3×3 k-mesh, spin-polarised, 4 steps): 2.5 min (59 atoms) and 5.2 min (60 atoms) on 16 vCPUs (AMD EPYC).", "r²SCAN single point, 2 runs (5 atoms, spin-polarised): 34 s (324 k-points) and 2.5 min (2,160 k-points) on 4 vCPUs (AMD EPYC).", "r²SCAN single point, 2 runs (59 atoms, spin-polarised): 3.4 min (3×3×3 k-mesh) and 16 min (180 k-points) on 16 vCPUs (AMD EPYC).", "Together these used 7.6 vCPU-hours.", "Its runs, timed or not, include those on the perfect crystal, but not any shared ones behind its element's energy."]}}